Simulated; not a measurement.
{"formula": "C11H10Br2O3", "space_group": "P2_1", "property": "refractive index and optical absorption", "method": {"name": "r²SCAN+rVV10 by independent particles, moved to HSE06's gap, without excitons, local fields, phonons or spin–orbit coupling", "program": "dft", "known_error": "In our tests on three crystals of molecules or rare-gas atoms the refractive index was 6 to 9% too high, partly because their relaxed cells are denser than the measured ones."}, "notes": ["Local fields, which are strong in a molecule or a molecular ion, would lower the index most along its bonds, and can halve the birefringence, though they hardly changed a carbonate's.", "The onsets rest on HSE06's gap, which is too narrow in such crystals, and leave out excitons, which lower a real edge and so take back much of that error, or reverse it. In our two tests, that gap lay 0.3 and 0.4 eV above the measured edge of absorption.", "Coordinates of k are in the reciprocal axes of the conventional cell.", "The remaining notes are on the crystal's structure and ground state.", "In a crystal of molecules, the gap in r²SCAN+rVV10 was typically 35 to 45% narrower than by G₀W₀ in our tests."], "values": {"refractive_index_at_long_wavelengths": 1.79, "electronic_permittivity": 3.21, "refractive_index_at_589_nm": 1.84, "refractive_index_at_589_nm_by_polarisation": {"at 5° from a": 1.66, "nearly perpendicular to the ab plane": 1.82, "along b": 2.02}, "birefringence_at_long_wavelengths": 0.295, "birefringence_at_589_nm": 0.353, "abbe_number": 21, "onset_of_direct_absorption_at_1_per_μm_eV": 3.42, "onset_above_band_gap_eV": 0.17, "onset_of_direct_absorption_at_10_per_μm_eV": 3.7, "direct_absorption_at_589_nm_per_μm": 0, "efficiency_of_an_ideal_solar_cell_0.5_μm_thick_by_direct_absorption_percent": 1.7}, "structure": {"cell": {"a": 6.93, "b": 8.201, "c": 9.927, "beta": 109.63}, "sites": [["C", "2a", -0.0104, 0.0004, 0.1621], ["C", "2a", 0.0923, 0.5946, 0.3021], ["C", "2a", 0.0998, 0.864, 0.2619], ["C", "2a", 0.1338, 0.1036, 0.1094], ["C", "2a", 0.1949, 0.6085, 0.4643], ["C", "2a", 0.1926, 0.904, 0.4222], ["C", "2a", 0.231, 0.7791, 0.5162], ["C", "2a", 0.2562, 0.6221, 0.2348], ["C", "2a", 0.2656, 0.7814, 0.2145], ["C", "2a", 0.2647, 1, 0.0458], ["C", "2a", 0.3986, 0.8821, 0.1571], ["H", "2a", 0.0053, 0.4816, 0.2758], ["H", "2a", 0.0411, 0.188, 0.0285], ["H", "2a", 0.0974, 0.5753, 0.7878], ["H", "2a", 0.1219, 0.4399, 0.9297], ["H", "2a", 0.167, 0.9286, 0.9551], ["H", "2a", 0.234, 0.1775, 0.1965], ["H", "2a", 0.354, 0.528, 0.2173], ["H", "2a", 0.3643, 0.0765, 0.0076], ["H", "2a", 0.3501, 0.2646, 0.834], ["H", "2a", 0.5003, 0.9551, 0.2455], ["O", "2a", 0.0401, 0.2314, 0.7454], ["O", "2a", 0.2497, 0.4897, 0.5408], ["O", "2a", 0.4832, 0.2855, 0.9048], ["Br", "2a", 0.2494, 0.1214, 0.4793], ["Br", "2a", 0.3421, 0.8035, 0.7169]], "relaxed_in": "r²SCAN+rVV10", "starting_structure": "a measured one from the Crystallography Open Database"}, "ground_state": {"method": "r²SCAN+rVV10", "program": "dft", "energy_above_hull_meV_per_atom": 302, "magnetic_order": "none"}, "notes_on_the_results": {"notes": ["Every transition is moved up by 0.97 eV, which makes the least direct gap 3.32 eV, as in HSE06. The band gap in HSE06 is 3.25 eV, and without phonons nothing is absorbed between the two.", "The transition across r²SCAN+rVV10's least direct gap, at the zone-boundary point k = (0, 0, 0.5), is weak: its Kane energy 2|p|²/m is 0.02 eV, as a mean over polarisations. The first transition at that point whose mean Kane energy is 1 eV or more lies 2.81 eV higher.", "Some polarisation reaches 1 per μm at 3.37 eV, and at 3.78 eV all of them do, a spread of 0.41 eV. The first polarisation lies along b and the last at 52° from a, 90° apart.", "Up to 10 eV, the mean ε₂, smoothed by 0.1 eV, has peaks of 1.3 at 3.9 eV, 2.7 at 6.1 eV, 1.7 at 7.1 eV and 1.2 at 7.8 eV.", "The remaining notes are on the crystal's structure and ground state.", "Its volume ends 5% smaller than in the measured structure from which it began. The calculation leaves out thermal and zero-point expansion."]}, "run_times": {"this_property": ["HSE06 single point with band energies (52 atoms, 24 k-points, bands at 5 k-points): 41 s on 32 vCPUs (Intel Xeon).", "r²SCAN+rVV10 single point with independent-particle optics (52 atoms, 36 k-points, 214 bands, k·p interpolation between the k-points): 40 s on 16 vCPUs (AMD EPYC).", "r²SCAN+rVV10 single point with independent-particle optics (52 atoms, 36 k-points, 1 k-point for the optics, 68 empty bands): 38 s on 16 vCPUs (Intel Xeon).", "Together these used 43 vCPU-minutes."]}}